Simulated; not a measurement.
{"formula": "Mg3IrZn2", "space_group": "P2/m", "property": "relaxed structure and formation energy", "method": {"name": "r²SCAN", "program": "dft", "known_error": "On alloys and other crystals with few anions or none in our tests, it missed measured formation enthalpies by 0.05 eV per atom and volumes by 1.5% on average. Its competing phases and elements may have used any of our builds. Put on one zero, their energies agreed within 0.13 meV per atom in nine of ten, but about one magnetic run in fifty ended in another state."}, "notes": ["A learned potential took the relaxation's first steps, and DFT finished it. No distortion of lower symmetry was looked for, except any that an order of spins or orbitals brings, so the crystal may be unstable against one.", "The values with spin–orbit coupling rest on a further run, with no atom moved. All the others leave it out.", "The hull is built from a list of measured and predicted phases of these elements, in the same method. Most of those were relaxed by a learned potential and then loosely by DFT, which in a few left the potential's cell as it was.", "In our tests the cohesive energies of 22 transition metals missed by 0.4 eV per atom on average, and a compound carries its elements' errors in proportion.", "The states at the Fermi level are averaged over about 0.1 eV.", "A label such as Mg1 counts that element's sites, in the structure's order.", "The formation energy is relative to hcp Mg, fcc Ir and hcp Zn.", "Our list of phases has no other structure of this formula, so none was compared."], "structure": {"cell": {"a": 4.441, "b": 3.216, "c": 7.109, "beta": 108.07}, "sites": [["Mg", "1a", 0, 0, 0], ["Mg", "2m", 0.3364, 0, 0.6781], ["Ir", "1e", 0.5, 0.5, 0], ["Zn", "2n", 0.1651, 0.5, 0.3222]], "relaxed_in": "r²SCAN", "before_relaxation": {"source": "a calculated one from the Alexandria database", "space_group": "P2/m", "cell": {"a": 4.524, "b": 3.22, "c": 7.192, "beta": 107.78}, "sites": [["Mg", "1a", 0, 0, 0], ["Mg", "2m", 0.3211, 0, 0.6807], ["Ir", "1e", 0.5, 0.5, 0], ["Zn", "2n", 0.1899, 0.5, 0.3269]]}}, "values": {"formation_energy_eV_per_atom": -0.232, "energy_above_hull_meV_per_atom": 112, "cohesive_energy_eV_per_atom": 2.77, "band_gap_eV": 0.0, "states_at_fermi_level_per_eV_per_atom": 0.28, "unenhanced_sommerfeld_coefficient_mJ_per_K2_per_mol_of_atoms": 0.67, "density_g_per_cm3": 6.81, "volume_Å3_per_atom": 16.08, "magnetic_order": "none", "formation_energy_with_spin_orbit_eV_per_atom": -0.222, "band_gap_with_spin_orbit_eV": 0.0, "states_at_fermi_level_with_spin_orbit_per_eV_per_atom": 0.29, "dimensions_of_bonding": 3, "is_polar": false, "nearest_neighbours_Å": {"Mg–Ir": 2.7, "Mg–Zn": 2.71}, "neighbours": {"Mg1": "4 Zn at 2.71 Å, 4 Ir at 2.74 Å and 4 Mg (2 at 3.10 and 2 at 3.12 Å)", "Mg2": "2 Ir at 2.70 Å, 6 Zn (2 at 2.74, 2 at 2.75 and 2 at 2.89 Å) and 6 Mg at 3.10 to 3.29 Å", "Ir": "8 Mg (4 at 2.70 and 4 at 2.74 Å) and 4 Zn (2 at 3.09 and 2 at 3.13 Å)", "Zn": "8 Mg at 2.71 to 2.89 Å, 2 Ir at 3.09 and 3.13 Å and 4 Zn (2 at 3.22, 1 at 3.25 and 1 at 3.29 Å)"}, "shortest_distances_of_other_pairs_Å": {"Ir–Ir": 3.22}, "lowest_mixture_of_other_formulas": [{"formula": "Mg2IrZn3", "space_group": "R-3m", "share_of_atoms": 0.667, "formation_energy_eV_per_atom": -0.386, "structure_is_from": "Alexandria"}, {"formula": "Mg44Ir7", "space_group": "F-43m", "share_of_atoms": 0.246, "formation_energy_eV_per_atom": -0.228, "structure_is_from": "the Materials Project"}, {"formula": "Mg3Ir", "space_group": "P6_3cm", "share_of_atoms": 0.087, "formation_energy_eV_per_atom": -0.35, "structure_is_from": "the Materials Project"}], "energy_above_that_mixture_meV_per_atom": 112}, "notes_on_the_results": {"notes": ["The crystal's structure is within 0.1 Å of space group Cmmm.", "No lower state came from starting with parallel or opposed spins."]}, "run_times": {"relaxation_and_ground_state": ["The learned potential PET-MAD, first guess at the structure, which DFT may not use (6 atoms): 13 s on 4 vCPUs (AMD EPYC).", "r²SCAN single point, 8 runs (6 atoms): from 5 s (336 k-points, light settings) to 30 s (324 k-points, spin-polarised, light settings) on 4 vCPUs, summing to 74 s.", "r²SCAN single point, 4 runs (12 atoms, spin-polarised, light settings): from 4 s (168 k-points) to 9 s (162 k-points) on 16 vCPUs, summing to 30 s.", "r²SCAN relaxation, 2 runs (6 atoms): 14 s (968 k-points, 6 steps) and 21 s (378 k-points, 7 steps) on 16 vCPUs.", "r²SCAN single point with band energies (6 atoms, 432 k-points, bands at 606 k-points): 6 s on 16 vCPUs (AMD EPYC).", "r²SCAN single point with density of states (6 atoms, 216 k-points, 1,728-point k-mesh for the density of states): 6 s on 16 vCPUs (AMD EPYC).", "r²SCAN+SOC single point with density of states (6 atoms, 216 k-points, 1,728-point k-mesh for the density of states): 28 s on 16 vCPUs (Intel Xeon).", "Together these used 34 vCPU-minutes."]}}